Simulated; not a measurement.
{"formula": "C9H14F5PSe", "space_group": "P-1", "property": "relaxed structure and formation energy", "method": {"name": "r²SCAN+rVV10", "program": "dft", "known_error": "On molecular and organic crystals with hydrogen in our tests, none with a Hubbard U, it put 14 formation energies 0.1 eV per atom below their measured enthalpies, and made volumes 5% too small, on average. Its competing phases and elements may have used any of our builds. Put on one zero, their energies agreed within 0.13 meV per atom in nine of ten, but about one magnetic run in fifty ended in another state."}, "notes": ["The hull is built from a list of measured and predicted phases of these elements, in the same method. Most of those were relaxed by a learned potential and then loosely by DFT, which in a few left the potential's cell as it was.", "The formation energy leaves out zero-point energy, which matters with so much hydrogen.", "The cohesive energy is relative to free atoms, and not to free molecules.", "An organic compound can lie far above the hull and still keep, since its bonds change only over high barriers.", "The groups are judged by their atoms' distances, and leave out bonds to metals.", "A label such as C1 counts that element's sites, in the structure's order.", "Our list of phases has no other structure of this formula, so none was compared.", "In a crystal of molecules, the gap in r²SCAN+rVV10 was typically 35 to 45% narrower than by G₀W₀ in our tests."], "structure": {"cell": {"a": 6.869, "b": 7.568, "c": 12.251, "alpha": 77.03, "beta": 78.41, "gamma": 73.89}, "sites": [["C", "2i", 0.0323, 0.2572, 0.0501], ["C", "2i", 0.0869, 0.2429, 0.3617], ["C", "2i", 0.1072, 0.6036, 0.6573], ["C", "2i", 0.1576, 0.1886, 0.1282], ["C", "2i", 0.1917, 0.7367, 0.9422], ["C", "2i", 0.2734, 0.3243, 0.3443], ["C", "2i", 0.3833, 0.9142, 0.284], ["C", "2i", 0.3938, 0.8121, 0.4061], ["C", "2i", 0.4401, 0.7777, 0.2017], ["H", "2i", 0.0663, 0.1644, 0.4486], ["H", "2i", 0.089, 0.5179, 0.7415], ["H", "2i", 0.1344, 0.5115, 0.5959], ["H", "2i", 0.241, 0.6599, 0.6473], ["H", "2i", 0.2385, 0.4315, 0.3969], ["H", "2i", 0.308, 0.3919, 0.2566], ["H", "2i", 0.289, 0.72, 0.4306], ["H", "2i", 0.3266, 0.6955, 0.2163], ["H", "2i", 0.3557, 0.9068, 0.467], ["H", "2i", 0.4105, 0.2197, 0.368], ["H", "2i", 0.4525, 0.8482, 0.1135], ["H", "2i", 0.4116, 0.3176, 0.7851], ["H", "2i", 0.4508, 0.2738, 0.5877], ["H", "2i", 0.487, 0.0077, 0.2609], ["P", "2i", 0.1243, 0.064, 0.275], ["Se", "2i", 0.1043, 0.0861, 0.6857], ["F", "2i", 0.1093, 0.3327, 0.9467], ["F", "2i", 0.2196, 0.9, 0.9538], ["F", "2i", 0.2694, 0.6059, 0.0262], ["F", "2i", 0.3014, 0.6934, 0.8445], ["F", "2i", 0.3509, 0.2084, 0.0926]], "relaxed_in": "r²SCAN+rVV10", "before_relaxation": {"source": "a measured one from the Crystallography Open Database", "space_group": "P-1", "cell": {"a": 6.969, "b": 7.729, "c": 12.473, "alpha": 77.09, "beta": 78.88, "gamma": 73.23}, "sites": [["C", "2i", 0.0297, 0.2541, 0.0537], ["C", "2i", 0.091, 0.2477, 0.3593], ["C", "2i", 0.1077, 0.603, 0.6564], ["C", "2i", 0.1543, 0.1919, 0.1308], ["C", "2i", 0.1896, 0.7415, 0.9381], ["C", "2i", 0.2702, 0.335, 0.339], ["C", "2i", 0.3858, 0.9234, 0.285], ["C", "2i", 0.4029, 0.8229, 0.4036], ["C", "2i", 0.4403, 0.7896, 0.2021], ["H", "2i", 0.0924, 0.1901, 0.424], ["H", "2i", 0.1108, 0.5388, 0.7358], ["H", "2i", 0.129, 0.5194, 0.6036], ["H", "2i", 0.2418, 0.6621, 0.672], ["H", "2i", 0.2726, 0.3888, 0.3879], ["H", "2i", 0.3017, 0.4235, 0.2625], ["H", "2i", 0.3025, 0.7447, 0.4347], ["H", "2i", 0.3509, 0.7176, 0.2145], ["H", "2i", 0.3757, 0.9001, 0.461], ["H", "2i", 0.3769, 0.256, 0.3563], ["H", "2i", 0.4341, 0.8625, 0.1316], ["H", "2i", 0.4428, 0.2739, 0.7883], ["H", "2i", 0.4713, 0.2626, 0.5852], ["H", "2i", 0.4759, 0.0051, 0.2571], ["P", "2i", 0.1283, 0.0709, 0.276], ["Se", "2i", 0.0946, 0.0768, 0.6831], ["F", "2i", 0.1016, 0.3287, 0.9515], ["F", "2i", 0.2153, 0.9028, 0.9489], ["F", "2i", 0.2706, 0.6164, 0.0218], ["F", "2i", 0.2981, 0.6978, 0.8438], ["F", "2i", 0.3419, 0.2159, 0.0956]]}}, "values": {"formation_energy_eV_per_atom": -0.481, "energy_above_hull_meV_per_atom": 234, "cohesive_energy_eV_per_atom": 4.24, "band_gap_eV": 3.12, "gap_is_direct": true, "least_direct_gap_eV": 3.12, "density_g_per_cm3": 1.84, "volume_Å3_per_atom": 9.83, "magnetic_order": "none", "covalent_groups_of_non_metals_per_formula_unit": {"C9H14F5PSe": 1}, "dimensions_of_bonding": 0, "is_polar": false, "nearest_neighbours_Å": {"C–H": 1.09, "C–C": 1.34, "C–F": 1.34, "C–P": 1.84, "P–Se": 2.1}, "neighbours": {"C1": "2 C at 1.34 and 1.51 Å and 1 F at 1.34 Å", "C2 and C7": "1 H at 1.09 to 1.10 Å, 2 C at 1.52 to 1.53 Å (C–C–C 111 to 112°) and 1 P at 1.84 Å", "C3, C6, C8 and C9": "3 H at 1.09 Å and 1 C at 1.52 to 1.53 Å", "C4": "1 C at 1.34 Å, 1 F at 1.35 Å (C–C–F 115°) and 1 P at 1.84 Å", "C5": "3 F at 1.34 Å and 1 C at 1.51 Å", "H1, H2, H3, H4, H5, H6, H7, H8, H9, H10, H11, H12, H13 and H14": "1 C at 1.09 to 1.10 Å", "P": "3 C at 1.84 Å and 1 Se at 2.10 Å", "Se": "1 P at 2.10 Å", "F1, F2, F3, F4 and F5": "1 C at 1.34 to 1.35 Å"}, "lowest_mixture_of_other_formulas": [{"formula": "CH4", "space_group": "I-43m", "share_of_atoms": 0.583, "formation_energy_eV_per_atom": -0.258, "structure_is_from": "the Materials Project"}, {"formula": "PF5", "space_group": "P6_3/mmc", "share_of_atoms": 0.2, "formation_energy_eV_per_atom": -2.827, "structure_is_from": "the Materials Project"}, {"formula": "C", "share_of_atoms": 0.183}, {"formula": "Se", "share_of_atoms": 0.033}], "energy_above_that_mixture_meV_per_atom": 234}, "measured": ["Measured at 100 K: a = 6.969 Å, b = 7.729 Å, c = 12.473 Å, α = 77.09°, β = 78.88° and γ = 73.23° (Brisdon et al., Dalton transactions, 2015; COD 7035967). The relaxed volume is 5.0% smaller. In the measured cell, the relaxed fractional coordinates put every atom but H within 0.13 Å of its measured place, and every H within 0.38 Å. A measured place of H is often rough, above all where it was found with X-rays, which hardly see H and put it too near the atom that it is bonded to."], "notes_on_the_results": {"notes": ["DFT reaches this structure both by itself and after a learned potential has taken the relaxation's first steps. No distortion of lower symmetry was looked for, except any that an order of spins or orbitals brings, so the crystal may be unstable against one.", "Its volume ends 5% smaller than in the measured structure from which it began. The calculation leaves out thermal and zero-point expansion.", "The strongest bonds, judged by their lengths, form separate C₉H₁₄PSeF₅ groups, and the shortest contact between those is H–H at 2.27 Å. Between atoms other than H it is F–F at 2.81 Å.", "The formation energy is relative to graphite, H₂ molecules, black P (measured enthalpies usually start from red P or else from white P, which lies higher), trigonal Se and F₂ molecules.", "No moments survive from a start with parallel spins.", "The band gap is direct, at Γ. The conduction bands are as low at the zone-boundary point k = (0, 0.5, 0.5), to within 0.01 eV. Here k is in the reciprocal axes of the conventional cell."]}, "run_times": {"relaxation_and_ground_state": ["The learned potential PET-MAD, first guess at the structure, which DFT may not use (60 atoms): 67 s on 4 vCPUs (AMD EPYC).", "r²SCAN+rVV10 single point, 2 runs (60 atoms, 18 k-points, spin-polarised): 12 to 33 s each on 16 vCPUs.", "r²SCAN+rVV10 relaxation, 4 runs (60 atoms): from 18 s (12 k-points, 13 steps) to 42 s (18 k-points, 14 steps) on 16 vCPUs, summing to 1.8 min.", "r²SCAN+rVV10 single point with band energies, 2 runs (60 atoms, 18 k-points): 16 s (bands at 37 k-points) and 23 s (bands at 94 k-points) on 16 vCPUs (AMD EPYC).", "Together these used 55 vCPU-minutes."]}}